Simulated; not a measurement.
{"formula": "BaLa2In2Se7", "space_group": "Pbam", "property": "relaxed structure and ground state", "method": {"name": "MS2", "program": "VASP 6.6.1", "in_general": "The crystal is relaxed with density functional theory in VASP, a plane-wave PAW code, using MS2, a meta-GGA functional, with spin. DFT starts from a learned potential's guess (PET-MAD or PET-OMat) where that lies near the starting structure, and from the starting structure too where the guess goes far. A few collinear magnetic orders are tried wherever a moment survives, and the relaxation keeps the starting symmetry unless such an order lowers it. All this is at 0 K, for perfectly ordered crystals, without zero-point energy, spin–orbit coupling, a Hubbard U or long-range dispersion forces. VASP gives the energies, forces and stresses, and our own optimiser moves the atoms and the cell, with the stress corrected for the finite cutoff. In our tests, runs on one structure settled in states up to 0.17 eV per atom apart, and volumes were up to 8% too small."}, "structure": {"cell": {"a": 12.155, "b": 12.949, "c": 4.208}, "sites": [["Ba", "2a", 0, 0, 0], ["La", "4g", 0.1186, 0.3568, 0], ["In", "4h", 0.2118, 0.6216, 0.5], ["Se", "2d", 0, 0.5, 0.5], ["Se", "4g", 0.1392, 0.7181, 0], ["Se", "4h", 0.0813, 0.1943, 0.5], ["Se", "4h", 0.212, 0.9352, 0.5]], "relaxed_in": "MS2", "starting_structure": "a calculated one from the Open Quantum Materials Database", "before_relaxation": {"space_group": "Pbam", "cell": {"a": 12.231, "b": 13.044, "c": 4.237}, "sites": [["Ba", "2a", 0, 0, 0], ["La", "4g", 0.117, 0.3579, 0], ["In", "4h", 0.215, 0.6214, 0.5], ["Se", "2d", 0, 0.5, 0.5], ["Se", "4g", 0.1415, 0.7184, 0], ["Se", "4h", 0.0779, 0.1959, 0.5], ["Se", "4h", 0.2113, 0.9338, 0.5]]}}, "values": {"volume_Å3_per_atom": 27.6, "density_g_per_cm3": 6.01, "formation_energy_eV_per_atom": -1.55, "band_gap_eV": 1.08, "least_direct_gap_eV": 1.08, "magnetic_order": "none"}, "notes_on_the_results": {"notes": ["Relaxed BaLa₂In₂Se₇: space group Pbam, 24 atoms in the primitive cell, 27.60 Å³ per atom, 6.01 g/cm³", "Neighbours: Ba has 10 Se (8 at 3.43 and 2 at 4.02 Å). La has 8 Se at 3.01 to 3.45 Å. In has 5 Se (4 at 2.59 to 2.68 and 1 at 3.02 Å). Se1 has 2 In at 3.02 Å and 4 La at 3.15 Å. Se2 has 2 In at 2.60 Å (108° apart), 2 La at 3.28 and 3.45 Å and 1 Ba at 4.02 Å. Se3 and Se4 have 1 In at 2.59 to 2.68 Å, 2 La at 3.01 to 3.11 Å and 2 Ba at 3.43 Å.", "Formation energy: −1.550 eV per atom, from bcc Ba (space group Im-3m), double hcp La (space group P6_3/mmc), tetragonal In (space group I4/mmm) and trigonal Se (space group P3_121).", "Magnetism: no moments survive from a start with parallel spins.", "Band gap (MS2): 1.08 eV, direct, at Γ."]}, "run_times": {"this_calculation": ["The learned potential PET-MAD, first guess at the structure, which DFT may not use (24 atoms): 11 s on 4 vCPUs (AMD EPYC).", "VASP, MS2 single point (24 atoms, 8 k-points, spin-polarised, light settings): 24 min on 4 vCPUs (AMD EPYC).", "VASP, MS2 single point (24 atoms, 32 k-points): 69 min on 16 vCPUs (Intel Xeon).", "The learned potential PET-OMat, finite-difference Hessian to precondition DFT's relaxation (24 atoms): 14 s on 4 vCPUs (AMD EPYC).", "VASP, MS2 relaxation (24 atoms, 8 k-points, 13 steps): 50 min on 16 vCPUs (AMD EPYC).", "VASP, MS2 single point with band energies (24 atoms, 20 k-points, bands at 58 k-points): 39 min on 16 vCPUs (AMD EPYC).", "Together these used 44 vCPU-hours."]}}